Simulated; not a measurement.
{"formula": "AgAlTe2", "space_group": "I-42d", "property": "point defect", "of": {"defect": "Te vacancy"}, "method": {"name": "r²SCAN+rVV10 supercell at one k-point, searched from several starting structures in PBEsol, corrected for its size, and set against HSE06's band edges", "program": "VASP 6.6.1, with our DFT code for the band edges and the permittivity, and pydefect 0.10.1 for the correction", "known_error": "Seven anion vacancies' levels were 0.6 eV from measured ones on average; formation energies were 0.5 eV off for Schottky and Frenkel pairs, nearly all in halides, and a like calculation of neutral oxygen vacancies was 0.8 eV off."}, "notes": ["Charges from +2 to −4 were calculated, in a supercell of 48 atoms whose images lie 11.7 Å apart. There, at one mean-value k-point, away from Γ, VASP relaxed 22 defect structures with PBEsol, and then, with r²SCAN+rVV10, the best at each charge that the defect held. A relaxation stops, often at its first step in the second functional, once it is predicted to gain under 4 meV more in the first or 8 meV in the second, and that gain is counted. One that runs out of steps may have up to 50 meV left. The size correction (after Kumagai and Oba) uses a static permittivity of 9.3 to 9.4 by axis.", "The remaining notes are on the crystal's structure and ground state.", "r²SCAN+rVV10 puts Cu's and Ag's filled d levels too high, so such a compound's gap is typically 0.6 to 1.1 eV too narrow, and can close.", "With spin–orbit coupling a gap in r²SCAN+rVV10 is usually too narrow, so it needn't be nearer the real one than the gap without."], "caution": "Some of these results are doubtful; see the notes after them.", "values": {"host_band_gap_eV": 2.12, "stable_charges": [2, 0, -1, -2], "transition_levels": [{"charges": "+2/0", "above_valence_band_eV": 0.27, "below_conduction_band_eV": 1.85}, {"charges": "0/-1", "above_valence_band_eV": 1.08, "below_conduction_band_eV": 1.03}, {"charges": "-1/-2", "above_valence_band_eV": 1.58, "below_conduction_band_eV": 0.54}], "formation_energy_with_fermi_level_at_valence_band_top_eV": {"+2": 1.64, "+1": 2.53, "0": 2.18, "-1": 3.26, "-2": 4.84, "-3": 7.49}, "formation_energy_with_fermi_level_in_mid_gap_eV": 2.18, "growth_for_these_energies": {"favours_the_defect": "most", "chemical_potentials_from_elements_at_0_K_eV": {"Te": -0.56}, "in_equilibrium_with": ["elemental Ag", "solid Al₂Te₃ from the Materials Project"]}, "opposite_growth": {"chemical_potentials_from_elements_at_0_K_eV": {"Te": 0.0}, "in_equilibrium_with": ["elemental Te"], "adds_to_formation_energy_eV": 0.56}, "unpaired_electrons": {"+2": 0, "0": 0, "-1": 1, "-2": 0}, "capture_of_a_carrier": {"charge_before": -1, "captures": "hole", "zero_phonon_line_eV": 1.08, "relaxation_energy_eV": 0.24, "mean_phonon_energy_meV": 19, "huang_rhys_factor": null, "classical_barrier_to_nonradiative_capture_eV": 0.74, "emission_peak_if_radiative_eV": 0.84, "emission_width_at_300_K_eV": 0.27}}, "structure": {"cell": {"a": 6.344, "c": 12.019}, "sites": [["Ag", "4a", 0, 0, 0], ["Al", "4b", 0, 0, 0.5], ["Te", "8d", 0.2706, 0.25, 0.125]], "relaxed_in": "r²SCAN+rVV10", "starting_structure": "a measured one from the Crystallography Open Database"}, "ground_state": {"method": "r²SCAN+rVV10", "program": "our DFT code", "energy_above_hull_meV_per_atom": 0, "magnetic_order": "none"}, "notes_on_the_results": {"notes": ["Aligned by the mean electrostatic potential, HSE06's valence-band top lies 0.31 eV below r²SCAN+rVV10's, and its conduction-band bottom 0.10 eV above r²SCAN+rVV10's, whose gap is 1.70 eV with the supercell's settings. These values leave out spin–orbit coupling, which narrows the ground state's gap by 0.16 eV. Unless it is said below, a deep level stays put while those edges move, so its depth changes by that edge's shift.", "The level (+2/0) takes more than one electron at once (negative U), and there the charge +1 lies 0.62 eV higher.", "At a charge of +2, one Al atom nearby moves 1.1 Å away from the site, and then has 3 Te at 2.53 to 2.58 Å and 1 Ag at 2.89 Å, while one other Al atom moves 0.9 Å away from the site. At a charge of 0, one Ag atom nearby moves 1.7 Å towards the site, and then has 1 Ag at 2.70 Å, 2 Al at 2.77 to 2.81 Å and 1 Te at 2.97 Å, while one other Ag atom moves 1.4 Å towards the site. At a charge of −1, with one unpaired electron and 68% of the atoms' spin on two Ag, two Al and two Te, one Ag atom nearby moves 2.0 Å towards the site, and then has 2 Al at 2.58 to 2.69 Å and 1 Ag at 2.73 Å, while one other Ag atom moves 1.4 Å towards the site. At a charge of −2, one Ag atom nearby moves 2.2 Å, into the empty site, and then has 2 Al at 2.46 to 2.60 Å and 1 Ag at 2.72 Å, while one other Ag atom moves 1.5 Å.", "At a charge of −1 the defect can capture a hole from the valence-band top, which frees 1.08 eV. The atoms then move, by 8.3 amu^½ Å in mass-weighted distance, and give 0.24 eV to phonons, so the emission peaks at 0.84 eV. Of that relaxation, 0.04 eV is the correction for the cell's size, mostly for the ions' polarisation beyond it. The motion and its forces are only those within the cell. By the forces that set off that motion, the phonons' mean energy is 19 meV, and so the Huang–Rhys factor is 13. That makes the band 0.16 eV wide at half its height in the cold, and 0.27 eV at 300 K. The two states' parabolas cross 0.74 eV up, which is the classical barrier to capture without light. Any error in HSE06's gap passes into these energies. Stiff modes rule the phonons' mean energy, and far softer ones the atoms' motion, so that Huang–Rhys factor can't be trusted. In our tests in GaN, this method's emission peaks were 0.15 to 0.9 eV too low.", "That near the valence-band top, and at so high a charge, (+2/0) may not lie in the gap at all, given the error of the correction for the cell's size.", "With the Fermi level at the valence-band top, the formation energy is 10.42 eV at a charge of −4. By these runs that charge is never stable, and in a larger cell the defect may not keep it.", "The size correction reaches 2.0 eV, so the energy at a charge of −3 is less sure. The level (+2/0) lies inside r²SCAN's own valence band, and would leave the gap if it moved with that edge to HSE06's. At a charge of −2 it has in effect become Ag on Te's site beside a vacancy of Ag. No barrier to that change was calculated, so a plain vacancy may persist, with other levels. Only the nearest neighbours are listed, so longer bonds may be left out."]}, "run_times": {"this_property": ["Our DFT code, r²SCAN single point, 2 runs (8 atoms): 4 s (36 k-points) and 7 s (147 k-points) on 4 vCPUs (AMD EPYC).", "Our DFT code, r²SCAN single point with band energies, 3 runs (8 atoms): from 6 s (36 k-points, bands at 3 k-points) to 15 s (36 k-points, bands at 49 k-points) on 4 vCPUs (AMD EPYC), summing to 27 s.", "Our DFT code, HSE06 single point with band energies (8 atoms, 75 k-points, bands at 4 k-points): 1.8 min on 16 vCPUs (AMD EPYC).", "Our DFT code, r²SCAN DFPT Γ-point phonons, permittivity and Born charges with their ground state (8 atoms, 75 k-points, 6×6×6 k-mesh for the density and further k-points of its own for the field's response): 60 s on 16 vCPUs (AMD EPYC).", "pydefect, finite-size charge corrections, 25 runs: 2 to 3 s each on 4 vCPUs, summing to 55 s.", "Its runs, timed or not, include those on the perfect crystal, and any on an element, but not those behind its hull of competing phases."]}}